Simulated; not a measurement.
{"formula": "In2Te3", "space_group": "I4_1md", "property": "infrared spectrum", "method": {"name": "r²SCAN+rVV10, from the harmonic vibrations at Γ and the Born charges, with the response to a field in r²SCAN", "program": "dft", "known_error": "In our tests of r²SCAN on 200 measured infrared and Raman lines of 41 crystals, half of the frequencies were within 1.6% and nine in ten within 7%, soft ones worst, but no intensity was compared with a measurement."}, "notes": ["By symmetry, the optical modes are 5B1 + 2B2, seen in Raman spectra alone; 4A1 + 7E, seen in both Raman and infrared spectra; and 2A2, seen in neither.", "Only a few kinds of bond are examined in naming a mode's motion, so it may also stretch others.", "The lines are at their harmonic, transverse frequencies. Stability away from Γ wasn't calculated. Intensities are areas, averaged over directions and for a mole of the formula as it's written. A relative one has the largest as 100, and is null where symmetry forbids the line. Brackets give the direction of the field that is absorbed. Only the main shares of the kinetic energy are given.", "The values leave out spin–orbit coupling.", "The remaining notes are on the crystal's structure and ground state.", "The gap in r²SCAN+rVV10 is typically 20 to 30% too narrow, by our tests.", "With spin–orbit coupling a gap in r²SCAN+rVV10 is usually too narrow, so it needn't be nearer the real one than the gap without."], "caution": "The crystal's structure or ground state is in some doubt; see the notes after the results.", "values": {"infrared_active_lines": 11, "strongest_line_cm-1": 142, "its_intensity_km_per_mol": 214, "total_intensity_km_per_mol": 559, "highest_polar_longitudinal_frequency_cm-1": 209, "lines": [{"frequency_cm-1": 26, "symmetry": "B2", "relative_intensity": null, "raman_active": true, "kinetic_energy": "Te 54%, In 46%"}, {"frequency_cm-1": 28, "symmetry": "E (⊥ c)", "relative_intensity": 1, "raman_active": true, "kinetic_energy": "Te 89%"}, {"frequency_cm-1": 35, "symmetry": "E (⊥ c)", "relative_intensity": 1, "raman_active": true, "kinetic_energy": "Te 54%, In 46%"}, {"frequency_cm-1": 47, "symmetry": "B1", "relative_intensity": null, "raman_active": true, "kinetic_energy": "Te 68%, In 32%"}, {"frequency_cm-1": 49, "symmetry": "E (⊥ c)", "relative_intensity": 0, "raman_active": true, "kinetic_energy": "Te 67%, In 33%"}, {"frequency_cm-1": 52, "symmetry": "A2", "relative_intensity": null, "raman_active": false, "kinetic_energy": "In 54%, Te 46%"}, {"frequency_cm-1": 74, "symmetry": "A1 (∥ c)", "relative_intensity": 5, "raman_active": true, "kinetic_energy": "Te 56%, In 44%"}, {"frequency_cm-1": 101, "symmetry": "B1", "relative_intensity": null, "raman_active": true, "kinetic_energy": "Te 68%, In 32%"}, {"frequency_cm-1": 121, "symmetry": "A1 (∥ c)", "relative_intensity": 2, "raman_active": true, "kinetic_energy": "Te 96%"}, {"frequency_cm-1": 124, "symmetry": "E (⊥ c)", "relative_intensity": 29, "raman_active": true, "kinetic_energy": "Te 83%, In 17%"}, {"frequency_cm-1": 127, "symmetry": "B2", "relative_intensity": null, "raman_active": true, "kinetic_energy": "In 54%, Te 46%", "motion": "stretches In–Te"}, {"frequency_cm-1": 132, "symmetry": "A2", "relative_intensity": null, "raman_active": false, "kinetic_energy": "Te 54%, In 46%", "motion": "stretches In–Te"}, {"frequency_cm-1": 136, "symmetry": "B1", "relative_intensity": null, "raman_active": true, "kinetic_energy": "Te 93%"}, {"frequency_cm-1": 142, "symmetry": "E (⊥ c)", "relative_intensity": 100, "raman_active": true, "kinetic_energy": "Te 60%, In 40%", "motion": "stretches In–Te"}, {"frequency_cm-1": 153, "symmetry": "A1 (∥ c)", "relative_intensity": 52, "raman_active": true, "kinetic_energy": "Te 57%, In 43%", "motion": "stretches In–Te"}, {"frequency_cm-1": 163, "symmetry": "E (⊥ c)", "relative_intensity": 5, "raman_active": true, "kinetic_energy": "In 55%, Te 45%", "motion": "stretches In–Te"}, {"frequency_cm-1": 168, "symmetry": "B1", "relative_intensity": null, "raman_active": true, "kinetic_energy": "In 67%, Te 33%", "motion": "stretches In–Te"}, {"frequency_cm-1": 188, "symmetry": "E (⊥ c)", "relative_intensity": 50, "raman_active": true, "kinetic_energy": "In 61%, Te 39%", "motion": "stretches In–Te"}, {"frequency_cm-1": 198, "symmetry": "B1", "relative_intensity": null, "raman_active": true, "kinetic_energy": "In 62%, Te 38%", "motion": "stretches In–Te"}, {"frequency_cm-1": 205, "symmetry": "A1 (∥ c)", "relative_intensity": 15, "raman_active": true, "kinetic_energy": "In 72%, Te 28%", "motion": "stretches In–Te"}]}, "structure": {"cell": {"a": 8.071, "c": 12.424}, "sites": [["In", "8b", 0, 0.2342, 0], ["Te", "4a", 0, 0, 0.6119], ["Te", "8b", 0, 0.2385, 0.2251]], "relaxed_in": "r²SCAN+rVV10", "starting_structure": "a calculated one from the Alexandria database"}, "ground_state": {"method": "r²SCAN+rVV10", "program": "dft", "energy_above_hull_meV_per_atom": 39, "magnetic_order": "none"}, "notes_on_the_results": {"notes": ["The Born charges, as means over directions and each element's atoms, are 2.46 for In and −1.64 for Te. A line's dipole needn't follow from the mean Born charges, since their principal values run from 1.67 to 3.58 for In and from −2.66 to −0.70 for Te.", "The remaining notes are on the crystal's structure and ground state.", "The crystal lies 39 meV per atom above another structure of this formula, one from our own calculations in space group Cc."]}, "run_times": {"this_property": ["r²SCAN+rVV10 finite-difference Γ-point phonons with their ground state (10 atoms, 75 k-points): 75 s on 16 vCPUs (AMD EPYC).", "r²SCAN DFPT permittivity and Born charges with their ground state (10 atoms, 75 k-points, further k-points of its own for the field's response): 66 s on 16 vCPUs (AMD EPYC).", "Together these used 38 vCPU-minutes."]}}